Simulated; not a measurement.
{"formula": "Li2Sb", "space_group": "P-62c", "property": "relaxed structure and formation energy", "method": {"name": "r²SCAN", "program": "dft", "known_error": "On compounds other than oxides and halides in our tests, it missed measured formation enthalpies by 0.06 eV per atom and volumes by 1.6% on average. Its competing phases and elements may have used one too. Put on one zero, their energies agreed within 0.13 meV per atom in nine of ten, but about one magnetic run in fifty ended in another state."}, "notes": ["A learned potential took the relaxation's first steps, and DFT finished it. No distortion of lower symmetry was looked for, except any that an order of spins or orbitals brings, so the crystal may be unstable against one.", "The values with spin–orbit coupling rest on a further run, with no atom moved. All the others leave it out.", "The hull is built from a list of measured and predicted phases of these elements, in the same method. Most of those were relaxed by a learned potential and then loosely by DFT, which in a few left the potential's cell as it was.", "The states at the Fermi level are averaged over about 0.1 eV.", "A label such as Li1 counts that element's sites, in the structure's order.", "The formation energy is relative to bcc Li and rhombohedral Sb."], "caution": "Some of these results are doubtful; see the notes after them.", "structure": {"cell": {"a": 7.941, "c": 6.521}, "sites": [["Li", "6g", 0.2915, 0, 0], ["Li", "6h", 0.0091, 0.6357, 0.25], ["Sb", "2b", 0, 0, 0.25], ["Sb", "4f", "1/3", "2/3", 0.5223]], "relaxed_in": "r²SCAN", "before_relaxation": {"source": "a measured one from the Crystallography Open Database", "space_group": "P-62c", "cell": {"a": 7.946, "c": 6.527}, "sites": [["Li", "6g", 0.294, 0, 0], ["Li", "6h", 0.01, 0.622, 0.25], ["Sb", "2b", 0, 0, 0.25], ["Sb", "4f", "1/3", "2/3", 0.5225]]}}, "values": {"formation_energy_eV_per_atom": -0.666, "energy_above_hull_meV_per_atom": 0, "cohesive_energy_eV_per_atom": 2.57, "band_gap_eV": 0.0, "states_at_fermi_level_per_eV_per_atom": 0.16, "unenhanced_sommerfeld_coefficient_mJ_per_K2_per_mol_of_atoms": 0.38, "density_g_per_cm3": 3.8, "volume_Å3_per_atom": 19.78, "magnetic_order": "none", "formation_energy_with_spin_orbit_eV_per_atom": -0.665, "band_gap_with_spin_orbit_eV": 0.0, "states_at_fermi_level_with_spin_orbit_per_eV_per_atom": 0.19, "dimensions_of_bonding": 3, "is_polar": false, "nearest_neighbours_Å": {"Li–Sb": 2.83}, "neighbours": {"Li1": "4 Sb at 2.83 Å and 8 Li at 3.09 to 3.26 Å", "Li2": "5 Sb (1 at 2.93, 2 at 2.97 and 2 at 3.04 Å) and 8 Li at 3.09 to 3.26 Å", "Sb1": "9 Li (6 at 2.83 and 3 at 2.93 Å) and 2 Sb at 3.26 Å", "Sb2": "9 Li (3 at 2.83, 3 at 2.97 and 3 at 3.04 Å) and 1 Sb at 2.97 Å"}, "lowest_mixture_of_other_formulas": [{"formula": "Li3Sb", "space_group": "P6_3/mmc", "share_of_atoms": 0.889, "formation_energy_eV_per_atom": -0.742, "structure_is_from": "the Materials Project"}, {"formula": "Sb", "share_of_atoms": 0.111}], "energy_above_that_mixture_meV_per_atom": -6}, "measured": ["Measured at an unlisted temperature: a = 7.946 Å and c = 6.527 Å (Zeitschrift für Naturforschung B 32, 357, 1977; COD 7221229). The relaxed volume is 0.2% smaller. In the measured cell, the relaxed fractional coordinates put every atom within 0.12 Å of its measured place.", "The measured voltage against the metal of its Li atoms is 0.956 V, between Li₂Sb and Sb, at room temperature, from plateaus in the voltage curve (quoted by Chen et al., Advanced Science, 2016).", "Measured: density 3.79 g/cm³ (Mg2Ga type, directly measured density).", "Measured: volume 19.83 Å³/atom (diffraction)."], "notes_on_the_results": {"notes": ["Another structure of this formula, one from the Materials Project in space group P-62m, is level with the crystal, and has nearly the same volume.", "The relaxed crystal is itself among the listed phases, one from the Materials Project, and the Materials Project or the COD lists a sample in its space group.", "No moments survive from a start with parallel spins.", "Its electrons could fill whole bands, but these overlap the next by at least 0.77 eV."]}, "run_times": {"relaxation_and_ground_state": ["r²SCAN single point, 2 runs (18 atoms): 15 s (150 k-points, light settings) and 25 s (36 k-points, spin-polarised) on 4 vCPUs (AMD EPYC).", "r²SCAN single point, 2 runs (18 atoms): 8 s (150 k-points, spin-polarised, light settings) and 13 s (392 k-points) on 16 vCPUs (AMD EPYC).", "r²SCAN relaxation, 2 runs (18 atoms, 5 steps): 11 s (150 k-points) and 19 s (392 k-points) on 16 vCPUs (AMD EPYC).", "r²SCAN single point with band energies (18 atoms, 150 k-points, bands at 84 k-points): 15 s on 16 vCPUs (AMD EPYC).", "r²SCAN single point with density of states (18 atoms, 80 k-points, 640-point k-mesh for the density of states): 10 s on 16 vCPUs (AMD EPYC).", "r²SCAN+SOC single point with density of states (18 atoms, 80 k-points, 640-point k-mesh for the density of states): 33 s on 16 vCPUs (AMD EPYC).", "Together these used 32 vCPU-minutes."]}}